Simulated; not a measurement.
{"formula": "Hf3Zr2NbN6", "space_group": "C2/m", "property": "orbital make-up of the electronic states", "method": {"name": "r²SCAN, with Löwdin's projections of the states", "program": "our DFT code", "known_error": "In our tests on 61 crystals, our DFT code and VASP agreed within 0.05 eV on a centre and 1 point on a share nine times in ten, but another choice of orbitals often changes a share by 10 to 60% of itself, and typically moves a centre by 0.1 eV, or by 0.3 for an early metal's d and 0.7 for a metal's p."}, "notes": ["Our DFT code projects the states on free atoms' orbitals, made orthogonal by Löwdin's method, and our own script averages over energy, so counts and shares are approximate.", "A shell's centre is the mean energy of the middle 80% of its filled states, over all its element's atoms, and its marks are the means around their 10% and 90% points. Its count includes its share of the bonds, so a formally empty shell has one too.", "What a shell has below the lowest energy that is counted, as in the 2s bands of N, O and F, is left out, so its count can be short.", "Energies are from the Fermi level, and states are counted down to −12 eV. A shell may have gaps between its marks, so its centre is a mean and needn't be a level. Weight in a distant band can pull a mark far out, and the centre too.", "Densities of states are of both spins, and are converged to about 5%, except beside narrow peaks and in dips. Those at the Fermi level are averaged over about 0.1 eV, so beside a steep edge they take in its tail.", "The rest of the states lies in shells that aren't named, such as most elements' outer s, or in no orbital, as between the atoms. Most metals' empty p shells aren't projected on, so their neighbours' counts and shares take in part of that weight.", "These states are calculated without spin–orbit coupling, which would split Hf 5d."], "structure": {"cell": {"a": 5.542, "b": 9.587, "c": 5.565, "beta": 109.22}, "sites": [["Hf", "2a", 0, 0, 0], ["Hf", "4g", 0, 0.3361, 0], ["Zr", "4h", 0, 0.1661, 0.5], ["Nb", "2d", 0, 0.5, 0.5], ["N", "4i", 0.2505, 0, 0.7619], ["N", "8j", 0.2441, 0.169, 0.238]], "relaxed_in": "r²SCAN", "starting_structure": "a calculated one from the Alexandria database"}, "values": {"filled_shells": {"Hf 5d": {"electrons_per_atom": 2.3, "centre_eV": -5.17, "lower_mark_eV": -7.5, "upper_mark_eV": -1.0}, "Zr 4d": {"electrons_per_atom": 2.5, "centre_eV": -4.42, "lower_mark_eV": -7.2, "upper_mark_eV": -0.6}, "Nb 4d": {"electrons_per_atom": 3.8, "centre_eV": -3.3, "lower_mark_eV": -6.8, "upper_mark_eV": -0.5}, "N 2p": {"electrons_per_atom": 4.1, "centre_eV": -5.76, "lower_mark_eV": -7.4, "upper_mark_eV": -3.8}}, "states_at_the_fermi_level_per_eV_per_atom": 0.28, "mean_states_per_eV_per_atom_in_ranges_from_the_fermi_level": {"−1.5 to 0 eV": 0.26, "−0.3 to 0 eV": 0.26, "0 to 0.3 eV": 0.32, "0 to 1.5 eV": 0.37}, "shares_at_the_fermi_level_percent": {"Zr 4d": 33, "Hf 5d": 29, "Nb 4d": 17, "N 2p": 17, "the rest": 4}, "states_at_the_fermi_level_per_eV_per_atom_of_its_element": {"Hf 5d": 0.33, "Zr 4d": 0.55, "Nb 4d": 0.57, "N 2p": 0.094}}, "ground_state": {"method": "r²SCAN", "program": "our DFT code", "energy_above_hull_meV_per_atom": 60, "magnetic_order": "none"}, "notes_on_the_results": {"notes": ["Within 1.5 eV of the Fermi level the density of states, per eV and atom and averaged over about 0.1 eV, is highest (0.42) at the upper end of that range. Within 1.5 eV of the Fermi level it is lowest (0.21) at the lower end of that range."]}, "run_times": {"this_property": ["Our DFT code, r²SCAN single point with density of states (12 atoms, 448 k-points, 2,548-point k-mesh for the density of states): 54 s on 16 vCPUs (AMD EPYC)."]}}